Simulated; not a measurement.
{"formula": "Zr3Ru4Sb", "space_group": "R-3m", "property": "surface energy and work function", "of": {"face": "(0 1 -1 2)", "terminations": ["ZrSb, with 2 Ru at 0.93 Å beneath it as cut", "2 Ru, with 2 Zr at 0.94 Å beneath it as cut"]}, "method": {"name": "r²SCAN on a slab", "program": "dft", "known_error": "In our r²SCAN tests on four faces of Fe and Ni, work functions were 0.25 to 1.0 eV too low, and Fe's mean surface energy matched measurement; other magnets' are untested."}, "notes": ["The slab was started in the crystal's magnetic order, and no other was tried at the face.", "The surface stress is rough: in our test on one face of a metal, it went from 0.8 to 1.9 N/m with the mesh and the thickness.", "The moments are sizes, for each element's outermost atoms, however deep those lie. Each is within a sphere whose radius is about 0.4 of its atom's shortest bond, so a change in that bond at the face changes the value by that alone.", "The cut breaks 21.9 Zr–Ru (2.77 to 2.82 Å), 16.4 Ru–Ru (3.23 to 3.30 Å), 10.9 Ru–Sb (2.82 to 2.84 Å), 8.2 Zr–Sb (3.22 Å) and 8.2 Zr–Zr (3.27 Å) bonds per nm², for the two new faces together.", "The slab's two sides differ, so its energy and stress are their means, and any pair of numbers is in the order of the terminations.", "The slab is bare and stoichiometric. A learned potential (PET-OMat) chose its cut and starting positions, from which r²SCAN relaxed it, with its middle held. A reconstruction may have been missed, and no other thickness was tried.", "The values leave out spin–orbit coupling.", "The remaining notes are on the crystal's structure and ground state.", "The magnetic orders were compared without spin–orbit coupling, which is strong on Ru, and can change which is lowest."], "caution": "The crystal's structure or ground state is in some doubt; see the notes after the results.", "values": {"mean_surface_energy_J_per_m2": 2.11, "work_function_eV": [3.58, 3.93], "mean_tensile_surface_stress_averaged_over_directions_N_per_m": 2.6, "outer_atoms_move_out_from_slab_middle_A": [{"Sb": -0.13, "Zr": -0.1}, {"Ru": -0.3}], "moment_within_spheres_of_topmost_atoms_μB": [{"Ru": 0.0}, {"Ru": 0.43}], "their_moment_within_spheres_in_the_crystal_μB": [{"Ru": 0.29}, {"Ru": 0.29}]}, "structure": {"cell": {"a": 4.574, "c": 22.631}, "sites": [["Zr", "3a", 0, 0, 0], ["Zr", "6c", 0, 0, 0.2479], ["Ru", "6c", 0, 0, 0.123], ["Ru", "6c", 0, 0, 0.3744], ["Sb", "3b", 0, 0, 0.5]], "relaxed_in": "r²SCAN", "starting_structure": "a guess, made by putting other elements into another crystal's structure, and relaxing or resizing it with learned potentials", "slab": {"atoms": 24, "thickness_A": 11.2, "surface_cell": {"a": 4.57, "b": 7.99, "gamma": 90.0}}}, "ground_state": {"method": "r²SCAN", "program": "dft", "energy_above_hull_meV_per_atom": 57, "magnetic_order": "ferromagnetic"}, "notes_on_the_results": {"notes": ["Another cut of this face gives 1.92 J/m².", "The remaining notes are on the crystal's structure and ground state.", "DFT often gives a metal weak moments that the real one lacks, so this one's may not be real."]}, "run_times": {"this_property": ["The learned potential PET-OMat, first guess at the structure, which DFT may not use (8 atoms): 8 s on 4 vCPUs (AMD EPYC).", "The learned potential PET-OMat, screening and relaxations of candidate slabs, 3 runs (at most 96 atoms): from 46 s (1 face) to 3.0 min (15 faces) on 16 vCPUs, summing to 4.6 min.", "r²SCAN relaxation in a fixed cell, 9 runs (spin-polarised, cell with vacuum): from 23 s (16 atoms, 64 k-points, 5 steps) to 7.4 min (48 atoms, 20 k-points, 5 steps) on 16 vCPUs, summing to 28 min.", "r²SCAN single point, 14 runs: from 22 s (24 atoms, 84 k-points, cell with vacuum) to 5.9 min (24 atoms, 84 k-points, spin-polarised, cell with vacuum) on 16 vCPUs, summing to 28 min.", "Together these used 16 vCPU-hours.", "These runs were for 6 cuts of its faces together."]}}